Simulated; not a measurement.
{"formula": "PtCuAl3", "space_group": "P2_1/m", "property": "Bader charges", "method": {"name": "r²SCAN, with Bader's analysis of the density", "program": "our DFT code", "known_error": "In our tests on over 100 crystals, our DFT code's and VASP's mean charges of an element differed by 0.01 e in the median, and by about 0.3 e at most, in perchlorates, where our DFT code's match a calculation with all the electrons."}, "notes": ["Sites are numbered by element in the order of the structure's list, and are given only where an element's atoms differ by 0.05 e or more.", "A Bader charge is not an oxidation state: in a salt it's usually smaller, and in an alloy it also counts how the atoms share the space.", "Our own script averages the atoms' charges, and gives any maximum of the density on a bond between two like atoms of a non-metal or metalloid to those atoms.", "Electrons between the atoms, as in an electride, count as an atom's unless the density has a maximum there.", "The values leave out spin–orbit coupling."], "structure": {"cell": {"a": 5.099, "b": 4.198, "c": 7.155, "beta": 90.03}, "sites": [["Pt", "2e", 0.0007, 0.25, 0.2454], ["Cu", "2e", 0.6803, 0.25, 0.9117], ["Al", "2e", 0.1926, 0.25, 0.9021], ["Al", "2e", 0.4999, 0.25, 0.267], ["Al", "2e", 0.8323, 0.25, 0.5753]], "relaxed_in": "r²SCAN", "starting_structure": "a calculated one from the Alexandria database"}, "values": {"mean_charges_e": {"Pt": -3.99, "Cu": -1.13, "Al": 1.7}, "charges_of_unlike_sites_e": {"Al1": 1.87, "Al2": 1.54, "Al3": 1.71}, "mean_basin_volumes_Å3": {"Pt": 33.9, "Cu": 17.2, "Al": 8.5}}, "ground_state": {"method": "r²SCAN", "program": "our DFT code", "energy_above_hull_meV_per_atom": 88, "magnetic_order": "none"}, "run_times": {"this_property": ["Our DFT code, r²SCAN single point with Bader charges (10 atoms, 560 k-points): 13 s on 16 vCPUs (AMD EPYC)."]}}